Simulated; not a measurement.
{"formula": "Ag2(NO3)Br", "space_group": "Pnma", "property": "large polarons", "method": {"name": "r²SCAN, by Fröhlich's model and Feynman's solution of it, from the band masses, the Born charges and the vibrations at Γ", "program": "dft", "known_error": "In our tests on six simple semiconductors and halides, the electrons' coupling lay within 20% of the value that follows from measurements in five (listed by Devreese, arXiv:cond-mat/0004497) and was half of it in CuCl (whose measured phonon we took from memory), and holes, edges of d or f bands and compounds of Pb, Bi or Po weren't tested."}, "notes": ["Spin–orbit coupling is left out. Where an edge is made of the levels of Br, other than s levels, it can change that carrier's mass severalfold, and the other values change with the mass.", "Masses are in electron masses, at the polar phonons' energy from each band edge, and α is the Fröhlich coupling. The model leaves out short-range forces, which can trap a carrier whatever its α.", "Here k is in the reciprocal vectors of the cell that is given.", "The remaining notes are on the crystal's structure and ground state.", "r²SCAN puts Cu's and Ag's filled d levels too high, so such a compound's gap is typically 0.8 to 1.5 eV too narrow, and can close."], "caution": "Some of these results are doubtful; see the notes after them.", "values": {"electron_frohlich_coupling": null, "electron_polaron_binding_meV": null, "electron_polaron_mass_m_e": null, "hole_frohlich_coupling": null, "hole_polaron_binding_meV": null, "hole_polaron_mass_m_e": null, "mean_longitudinal_polar_phonon_meV": null}, "structure": {"cell": {"a": 6.734, "b": 5.08, "c": 13.001}, "sites": [["Ag", "4c", 0.1399, 0.25, 0.2486], ["Ag", "4c", 0.2599, 0.25, 0.9733], ["N", "4c", 0.1456, 0.25, 0.6489], ["Br", "4c", 0.3885, 0.25, 0.4105], ["O", "4c", 0.2882, 0.25, 0.7102], ["O", "8d", 0.0719, 0.0363, 0.6178]], "relaxed_in": "r²SCAN", "starting_structure": "a measured one from the Crystallography Open Database"}, "ground_state": {"method": "r²SCAN", "program": "dft", "energy_above_hull_meV_per_atom": 0, "magnetic_order": "none"}, "notes_on_the_results": {"notes": ["A vibration at Γ is imaginary, at 64i cm⁻¹, so the crystal would distort. That vibration's kinetic energy is 92% O.", "ε∞ is 3.94. What follows is for the undistorted crystal, and leaves out any vibration that stays imaginary with the long wave's own field. By the others, 1/ε∞ − 1/ε₀, as a mean over directions, is 0.148. The longitudinal polar modes that screen most lie between 7 and 22 meV. One mean stands for them only roughly. Of all this, only ε∞ counts as a value.", "Electrons, at a point near k = (0.43, 0, 0): the conductivity mass is 1.1, and α uses ⟨√m⟩² = 1.6, over 2 bands. Summed over the polar modes, α is 5.65, and with a mean phonon of 18 meV the length √(ħ/2mω) is 11.3 Å. The polaron is bound by 115 meV, and its mass is 13. With the band's anisotropy, the coupling is taken to add to the polaron's mass as α = 6.72 would in a round band. The bands' mixing, which is left out, would make the polaron heavier. By direction and band, the masses run from about 0.56 to 25 or more, so one mass stands for them only roughly. The polaron's binding and mass are unsure, since so strongly coupled a carrier may well trap itself and hop, which a large polaron's model doesn't describe. None of these numbers for the electrons counts as a value, since the crystal would distort.", "Holes, at a point near k = (0, 0.43, 0): the conductivity mass is 2.6, and α uses ⟨√m⟩² = 3.3. Summed over the polar modes, α is 8.06, and with a mean phonon of 18 meV the length √(ħ/2mω) is 7.9 Å. The polaron is bound by 180 meV, and its mass is 270. With the band's anisotropy, the coupling is taken to add to the polaron's mass as α = 9.83 would in a round band. By direction and band, the masses run from about 1.2 to 15 or more, so one mass stands for them only roughly. The polaron's binding and mass are unsure, since so strongly coupled a carrier may well trap itself and hop, which a large polaron's model doesn't describe. None of these numbers for the holes counts as a value, since the crystal would distort."]}, "run_times": {"this_property": ["r²SCAN DFPT Γ-point phonons, permittivity and Born charges with their ground state (28 atoms, 32 k-points, further k-points of its own for the field's response): 2.0 min on 16 vCPUs (AMD EPYC).", "r²SCAN single point with band energies, 2 runs (28 atoms, 24 k-points, bands at 99 k-points): 32 to 33 s each on 16 vCPUs (Intel Xeon).", "r²SCAN single point with band energies, 2 runs (28 atoms, 24 k-points, bands at 1 k-point): 28 to 29 s each on 4 vCPUs (Intel Xeon).", "Together these used 54 vCPU-minutes."]}}